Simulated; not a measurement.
{"formula": "TiNbNi", "space_group": "Fmmm", "property": "relaxed structure and formation energy", "method": {"name": "r²SCAN", "program": "dft", "known_error": "On alloys and other crystals with few anions or none in our tests, it missed measured formation enthalpies by 0.05 eV per atom and volumes by 1.5% on average. Its competing phases and elements may have used any of our builds. Put on one zero, their energies agreed within 0.13 meV per atom in nine of ten, but about one magnetic run in fifty ended in another state."}, "notes": ["A learned potential took the relaxation's first steps, and DFT finished it. No distortion of lower symmetry was looked for, except any that an order of spins or orbitals brings, so the crystal may be unstable against one.", "The hull is built from a list of measured and predicted phases of these elements, in the same method. Most of those were relaxed by a learned potential and then loosely by DFT, which in a few left the potential's cell as it was.", "In our tests the cohesive energies of 22 transition metals missed by 0.4 eV per atom on average, and a compound carries its elements' errors in proportion.", "The states at the Fermi level are averaged over about 0.1 eV.", "The formation energy is relative to ω-Ti (lower in r²SCAN than its usual form), bcc Nb and ferromagnetic fcc Ni.", "Our list of phases has no other structure of this formula, so none was compared."], "values": {"formation_energy_eV_per_atom": -0.245, "energy_above_hull_meV_per_atom": 22, "cohesive_energy_eV_per_atom": 5.5, "band_gap_eV": 0.0, "states_at_fermi_level_per_eV_per_atom": 0.86, "unenhanced_sommerfeld_coefficient_mJ_per_K2_per_mol_of_atoms": 2.03, "density_g_per_cm3": 7.33, "volume_Å3_per_atom": 15.06, "magnetic_order": "none", "dimensions_of_bonding": 3, "is_polar": false, "nearest_neighbours_Å": {"Ni–Ni": 2.45, "Ti–Ni": 2.53, "Nb–Nb": 2.59}, "neighbours": {"Ti": "4 Ni at 2.53 Å, 3 Ti (1 at 2.82 and 2 at 2.97 Å) and 8 Nb (4 at 3.11, 2 at 3.13 and 2 at 3.35 Å)", "Nb": "3 Nb (1 at 2.59 and 2 at 2.88 Å), 4 Ni at 2.67 Å and 8 Ti (4 at 3.11, 2 at 3.13 and 2 at 3.35 Å)", "Ni": "2 Ni at 2.45 Å, 4 Ti at 2.53 Å and 4 Nb at 2.67 Å"}, "lowest_mixture_of_other_formulas": [{"formula": "TiNi", "space_group": "Cmcm", "share_of_atoms": 0.667, "formation_energy_eV_per_atom": -0.4, "structure_is_from": "the Materials Project"}, {"formula": "Nb", "share_of_atoms": 0.333}], "energy_above_that_mixture_meV_per_atom": 22}, "structure": {"cell": {"a": 4.906, "b": 8.186, "c": 8.999}, "sites": [["Ti", "8i", 0, 0, 0.1569], ["Nb", "8h", 0, 0.3418, 0], ["Ni", "8f", 0.25, 0.25, 0.25]], "relaxed_in": "r²SCAN", "before_relaxation": {"source": "a calculated one from the Alexandria database", "space_group": "Fmmm", "cell": {"a": 4.903, "b": 8.33, "c": 9.027}, "sites": [["Ti", "8i", 0, 0, 0.156], ["Nb", "8h", 0, 0.3414, 0], ["Ni", "8f", 0.25, 0.25, 0.25]]}}, "notes_on_the_results": {"notes": ["The relaxed crystal is itself among the listed phases, one from Alexandria.", "Weak moments appear on a coarse mesh of k-points, but not on the finest."]}, "run_times": {"relaxation_and_ground_state": ["The learned potential PET-OMat, first guess at the structure, which DFT may not use (6 atoms): 11 s on 4 vCPUs (AMD EPYC).", "r²SCAN single point, 14 runs: from 8 s (6 atoms, 360 k-points, spin-polarised, light settings) to 64 s (6 atoms, 1,024 k-points, spin-polarised) on 4 vCPUs (AMD EPYC), summing to 6.1 min.", "r²SCAN single point, 2 runs (12 atoms, 180 k-points, spin-polarised, light settings): 16 to 20 s each on 16 vCPUs (AMD EPYC).", "r²SCAN relaxation, 3 runs (6 atoms, spin-polarised): from 14 s (384 k-points, 7 steps) to 31 s (1,024 k-points, 5 steps) on 16 vCPUs (AMD EPYC), summing to 62 s.", "r²SCAN single point with band energies (6 atoms, 8×8×8 k-mesh, bands at 428 k-points): 8 s on 16 vCPUs (AMD EPYC).", "Together these used 53 vCPU-minutes."]}}